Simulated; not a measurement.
{"formula": "ScTi4Se8", "space_group": "C2", "property": "orbital make-up of the electronic states", "method": {"name": "r²SCAN, with Löwdin's projections of the states", "program": "our DFT code", "known_error": "In our tests on 61 crystals, our DFT code and VASP agreed within 0.05 eV on a centre and 1 point on a share nine times in ten, but another choice of orbitals often changes a share by 10 to 60% of itself, and typically moves a centre by 0.1 eV, or by 0.3 for an early metal's d and 0.7 for a metal's p."}, "notes": ["Our DFT code projects the states on free atoms' orbitals, made orthogonal by Löwdin's method, and our own script averages over energy, so counts and shares are approximate.", "A shell's centre is the mean energy of the middle 80% of its filled states, over all its element's atoms, and its marks are the means around their 10% and 90% points. Its count includes its share of the bonds, so a formally empty shell has one too.", "Energies are from the Fermi level, and states are counted down to −17 eV. A shell may have gaps between its marks, so its centre is a mean and needn't be a level. Weight in a distant band can pull a mark far out, and the centre too.", "Densities of states are of both spins, and are converged to about 5%, except beside narrow peaks and in dips. Those at the Fermi level are averaged over about 0.1 eV, so beside a steep edge they take in its tail.", "The rest of the states lies in shells that aren't named, such as most elements' outer s, or in no orbital, as between the atoms. Most metals' empty p shells aren't projected on, so their neighbours' counts and shares take in part of that weight.", "The d shell of Sc is wide enough to take in part of the neighbours' states, so its weight in the filled states and at the Fermi level can be too high.", "These states are calculated without spin–orbit coupling, which would split Se 4p.", "The remaining notes are on the crystal's structure and ground state.", "r²SCAN can give a metal moments that are too large, or that the real one lacks, and can choose the wrong order."], "caution": "The crystal's structure or ground state is in some doubt; see the notes after the results.", "structure": {"cell": {"a": 12.552, "b": 7.274, "c": 7.594, "beta": 123.68}, "sites": [["Sc", "2a", 0, 0, 0], ["Ti", "2b", 0, 0.5081, 0.5], ["Ti", "2b", 0, 0.9633, 0.5], ["Ti", "4c", 0.2457, 0.7186, 0.5008], ["Se", "4c", 0.0023, 0.7286, 0.7574], ["Se", "4c", 0.0043, 0.2319, 0.2714], ["Se", "4c", 0.2454, 0.9739, 0.7328], ["Se", "4c", 0.2456, 0.4749, 0.7431]], "relaxed_in": "r²SCAN", "starting_structure": "a calculated one from the Alexandria database"}, "values": {"filled_shells": {"Sc 3d": {"electrons_per_atom": 1.7, "centre_eV": null, "lower_mark_eV": null, "upper_mark_eV": -1.0}, "Ti 3d": {"electrons_per_atom": 2.7, "centre_eV": -2.7, "lower_mark_eV": null, "upper_mark_eV": -0.2}, "Se 4p": {"electrons_per_atom": 4.6, "centre_eV": -3.38, "lower_mark_eV": -5.1, "upper_mark_eV": -1.7}}, "states_at_the_fermi_level_per_eV_per_atom": 0.076, "mean_states_per_eV_per_atom_in_ranges_from_the_fermi_level": {"−1.5 to 0 eV": 0.3, "−0.3 to 0 eV": 0.47, "0 to 0.3 eV": 0.088, "0 to 1.5 eV": 0.83}, "shares_at_the_fermi_level_percent": {"Ti 3d": 79, "Se 4p": 14, "Sc 3d": 4, "the rest": 3}, "states_at_the_fermi_level_per_eV_per_atom_of_its_element": {"Sc 3d": 0.04, "Ti 3d": 0.2, "Se 4p": 0.018}}, "ground_state": {"method": "r²SCAN", "program": "our DFT code", "energy_above_hull_meV_per_atom": 17, "magnetic_order": "antiferromagnetic"}, "notes_on_the_results": {"notes": ["Part of Sc 3d lies far down, among the s bands, which pull its lower mark down to −9.3 eV, and can pull its centre too, which comes out at −3.51 eV, so neither is given as a value.", "Part of Ti 3d lies far down, among the s bands, which pull its lower mark down to −6.7 eV, so that isn't given as a value.", "Within 1.5 eV of the Fermi level the density of states, per eV and atom and averaged over about 0.1 eV, is highest (1.36) at the upper end of that range. Within 1.5 eV of the Fermi level it is lowest (0.057) at +0.10 eV.", "The remaining notes are on the crystal's structure and ground state.", "The crystal's relaxation began in space group R-3m with 13 atoms in the primitive cell, and didn't keep that symmetry.", "Against the structure on which the magnetic orders were first compared, the lowest one's relaxation shifts atoms by up to 0.21 Å.", "The ground state's bands, in r²SCAN, touch or overlap only slightly, and that functional can close a real gap."]}, "run_times": {"this_property": ["Our DFT code, r²SCAN single point with density of states (26 atoms, 100 k-points, 567-point k-mesh for the density of states, spin-polarised): 7.6 min on 16 vCPUs (AMD EPYC)."]}}